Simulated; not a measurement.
{"material": "amorphous Y₀.₇Ge₀.₃O₁.₆₅ on GaN", "family": "amorphous insulators on GaN and silicon carbide", "design": {"channel": "GaN", "host": "Y", "guest": "Ge", "share": 0.3, "nitrogen": 0}, "what": "one periodic stack of amorphous Y₀.₇Ge₀.₃O₁.₆₅ and GaN(0001), with two interfaces", "formula": "Ga120Y28Ge12H18N120O75", "method": "Quenched from the melt with the learned potential PET-MAD, and partly relaxed in r²SCAN with the channel's inner planes held. The barriers use this stack's line-up, HSE06 edges for the channel, and dielectric-dependent PBE0 edges for the vibrating glass. The channel is two mirrored halves, whose backs are capped with hydrogen and face each other across a gap.", "check_against_measurements": {"summary": "Barriers for holes were compared with 18 photoemission values from three groups, mostly of simple oxides on GaN. A change of insulator within one group's values was 0.63 eV off, against 1.03 eV for predicting no change, but among the metal oxides alone it was hardly better than predicting no change. Barriers for electrons failed the same check (1.6 eV off, no better than no change), and oxynitrides, the interface's own dipole and the other properties are unchecked.", "properties": {"barrier for holes": {"bar": "missed, with an error in a change of 0.63 eV, where 0.5 was allowed and predicting no change gives 1.03", "least_change_taken_as_resolved": "0.65 eV"}}, "failed": {"barrier for electrons": "an error in a change of 1.63 eV, against a bar of 0.50 and 1.60 for predicting no change"}}, "known_limit": "Against 12 measured cases on GaN and SiC, ten of this method's conduction edges were within about 0.8 eV, as often high as low. MgO's was about 3 eV too low, and that of an oxide of Al and Ti 1.5 eV too high. So a change in the barrier for electrons between insulators was no better than predicting none.", "caveats": ["By our own rule, a cell is partly crystallised if its cations' strongest Bragg peak is over half a perfect crystal's. Glassy ones have 0.15 to 0.4 of it, and some lie between.", "The hybrid's gaps of these glasses can miss those of real films by about 2 eV either way. Silica's is 9.9 eV against a measured 8.9 (Afanas'ev and Stesmans, 2000), and MgO's barriers on GaN are 2.3 eV for holes and 0.1 for electrons, against a measured 1.2 and 2.8 (Supardan and colleagues, 2019)."], "quench_ps": 13.8, "partly_crystallised": false, "strongest_bragg_peak_of_the_cations": 0.375, "barriers_ev": {"electrons": 1.47, "holes": 1.265}, "r2scan_gap_at_one_k_point_ev": 2.364, "largest_force_left_ev_angstrom": 0.091, "structure_from_learned_potential": {"lattice_angstrom": [[9.567, 5.524, 0.0], [-9.567, 5.524, 0.0], [0.0, 0.0, 45.738]], "sites_fractional": [["Ga", 0.9895, 0.4953, 0.6114], ["Ga", 0.1702, 0.8346, 0.6118], ["Ga", 0.0027, 0.004, 0.6133], ["Ga", 0.165, 0.3395, 0.6179], ["Ga", 0.3361, 0.6736, 0.614], ["Ga", 0.3332, 0.1714, 0.6137], ["Ga", 0.4994, 0.5069, 0.6145], ["Ga", 0.6689, 0.8406, 0.616], ["Ga", 0.5062, 0.0116, 0.6142], ["Ga", 0.665, 0.3426, 0.6103], ["Ga", 0.8373, 0.674, 0.6131], ["Ga", 0.8388, 0.1691, 0.6121], ["N", 0.1641, 0.6648, 0.5997], ["N", 0.3366, 0.0054, 0.5992], ["N", 0.1667, 0.1744, 0.6004], ["N", 0.3332, 0.5037, 0.6009], ["N", 0.5041, 0.8414, 0.6005], ["N", 0.4951, 0.3387, 0.5993], ["N", 0.6669, 0.6735, 0.6007], ["N", 0.8343, 0.9996, 0.5998], ["N", 0.6741, 0.1774, 0.599], ["N", 0.8311, 0.5074, 0.5974], ["N", 0.0032, 0.8375, 0.5991], ["N", 0.0028, 0.335, 0.5988], ["Ga", 0.1666, 0.6663, 0.5568], ["Ga", 0.3343, 0.0012, 0.5568], ["Ga", 0.1667, 0.1686, 0.5575], ["Ga", 0.3326, 0.4996, 0.5577], ["Ga", 0.501, 0.8345, 0.5574], ["Ga", 0.4984, 0.3339, 0.5565], ["Ga", 0.6664, 0.6677, 0.5574], ["Ga", 0.8331, 0.9991, 0.5568], ["Ga", 0.6677, 0.1677, 0.5565], ["Ga", 0.8334, 0.5013, 0.5556], ["Ga", 0.0002, 0.8337, 0.5566], ["Ga", 0.0013, 0.3332, 0.5566], ["N", 0.0, 0.5, 0.5427], ["N", 0.1667, 0.8333, 0.5427], ["N", 0.0, 0.0, 0.5427], ["N", 0.1667, 0.3333, 0.5427], ["N", 0.3333, 0.6667, 0.5427], ["N", 0.3333, 0.1667, 0.5427], ["N", 0.5, 0.5, 0.5427], ["N", 0.6667, 0.8333, 0.5427], ["N", 0.5, 0.0, 0.5427], ["N", 0.6667, 0.3333, 0.5427], ["N", 0.8333, 0.6667, 0.5427], ["N", 0.8333, 0.1667, 0.5427], ["Ga", 0.0, 0.5, 0.4999], ["Ga", 0.1667, 0.8333, 0.4999], ["Ga", 0.0, 0.0, 0.4999], ["Ga", 0.1667, 0.3333, 0.4999], ["Ga", 0.3333, 0.6667, 0.4999], ["Ga", 0.3333, 0.1667, 0.4999], ["Ga", 0.5, 0.5, 0.4999], ["Ga", 0.6667, 0.8333, 0.4999], ["Ga", 0.5, 0.0, 0.4999], ["Ga", 0.6667, 0.3333, 0.4999], ["Ga", 0.8333, 0.6667, 0.4999], ["Ga", 0.8333, 0.1667, 0.4999], ["N", 0.1667, 0.6667, 0.4859], ["N", 0.3333, 1.0, 0.4859], ["N", 0.1667, 0.1667, 0.4859], ["N", 0.3333, 0.5, 0.4859], ["N", 0.5, 0.8333, 0.4859], ["N", 0.5, 0.3333, 0.4859], ["N", 0.6667, 0.6667, 0.4859], ["N", 0.8333, 1.0, 0.4859], ["N", 0.6667, 0.1667, 0.4859], ["N", 0.8333, 0.5, 0.4859], ["N", 0.0, 0.8333, 0.4859], ["N", 1.0, 0.3333, 0.4859], ["Ga", 0.1667, 0.6667, 0.4431], ["Ga", 0.3333, 1.0, 0.4431], ["Ga", 0.1667, 0.1667, 0.4431], ["Ga", 0.3333, 0.5, 0.4431], ["Ga", 0.5, 0.8333, 0.4431], ["Ga", 0.5, 0.3333, 0.4431], ["Ga", 0.6667, 0.6667, 0.4431], ["Ga", 0.8333, 1.0, 0.4431], ["Ga", 0.6667, 0.1667, 0.4431], ["Ga", 0.8333, 0.5, 0.4431], ["Ga", 0.0, 0.8333, 0.4431], ["Ga", 1.0, 0.3333, 0.4431], ["N", 0.0, 0.5, 0.4291], ["N", 0.1667, 0.8333, 0.4291], ["N", 0.0, 0.0, 0.4291], ["N", 0.1667, 0.3333, 0.4291], ["N", 0.3333, 0.6667, 0.4291], ["N", 0.3333, 0.1667, 0.4291], ["N", 0.5, 0.5, 0.4291], ["N", 0.6667, 0.8333, 0.4291], ["N", 0.5, 0.0, 0.4291], ["N", 0.6667, 0.3333, 0.4291], ["N", 0.8333, 0.6667, 0.4291], ["N", 0.8333, 0.1667, 0.4291], ["Ga", 0.0, 0.5, 0.3863], ["Ga", 0.1667, 0.8333, 0.3863], ["Ga", 0.0, 0.0, 0.3863], ["Ga", 0.1667, 0.3333, 0.3863], ["Ga", 0.3333, 0.6667, 0.3863], ["Ga", 0.3333, 0.1667, 0.3863], ["Ga", 0.5, 0.5, 0.3863], ["Ga", 0.6667, 0.8333, 0.3863], ["Ga", 0.5, 0.0, 0.3863], ["Ga", 0.6667, 0.3333, 0.3863], ["Ga", 0.8333, 0.6667, 0.3863], ["Ga", 0.8333, 0.1667, 0.3863], ["N", 0.1667, 0.6667, 0.3723], ["N", 0.3333, 1.0, 0.3723], ["N", 0.1667, 0.1667, 0.3723], ["N", 0.3333, 0.5, 0.3723], ["N", 0.5, 0.8333, 0.3723], ["N", 0.5, 0.3333, 0.3723], ["N", 0.6667, 0.6667, 0.3723], ["N", 0.8333, 1.0, 0.3723], ["N", 0.6667, 0.1667, 0.3723], ["N", 0.8333, 0.5, 0.3723], ["N", 0.0, 0.8333, 0.3723], ["N", 1.0, 0.3333, 0.3723], ["H", 0.3333, 1.0, 0.35], ["H", 0.1667, 0.1667, 0.35], ["H", 0.3333, 0.5, 0.35], ["H", 0.5, 0.8333, 0.35], ["H", 0.6667, 0.6667, 0.35], ["H", 0.6667, 0.1667, 0.35], ["H", 0.8333, 0.5, 0.35], ["H", 0.0, 0.8333, 0.35], ["H", 1.0, 0.3333, 0.35], ["Ga", 0.9957, 0.4984, 0.9969], ["Ga", 0.1642, 0.8225, 0.998], ["Ga", 0.0057, 0.9963, 0.0013], ["Ga", 0.1596, 0.3272, 0.9987], ["Ga", 0.3344, 0.6604, 0.0013], ["Ga", 0.3331, 0.1628, 0.9975], ["Ga", 0.4913, 0.4884, 0.9984], ["Ga", 0.6672, 0.8312, 0.0049], ["Ga", 0.4973, 0.9957, 0.0073], ["Ga", 0.6657, 0.3349, 0.9982], ["Ga", 0.8279, 0.6663, 0.999], ["Ga", 0.8333, 0.1597, 0.0005], ["N", 0.1644, 0.6581, 0.0135], ["N", 0.3291, 0.9945, 0.0134], ["N", 0.1689, 0.1649, 0.0136], ["N", 0.3278, 0.4903, 0.0142], ["N", 0.4991, 0.8311, 0.0161], ["N", 0.4979, 0.3271, 0.0135], ["N", 0.6573, 0.658, 0.0145], ["N", 0.8378, 0.9981, 0.0156], ["N", 0.6666, 0.1649, 0.0127], ["N", 0.8323, 0.4995, 0.013], ["N", 0.0006, 0.8275, 0.0137], ["N", 0.9943, 0.3315, 0.0129], ["Ga", 0.1656, 0.6651, 0.0561], ["Ga", 0.3304, 0.9996, 0.0569], ["Ga", 0.1676, 0.1673, 0.0563], ["Ga", 0.3329, 0.4979, 0.0565], ["Ga", 0.4993, 0.8317, 0.0586], ["Ga", 0.4996, 0.3327, 0.0561], ["Ga", 0.6653, 0.6637, 0.0569], ["Ga", 0.8351, 0.0007, 0.0577], ["Ga", 0.6686, 0.1688, 0.057], ["Ga", 0.8341, 0.5003, 0.0558], ["Ga", 0.9999, 0.8321, 0.0564], ["Ga", 0.0005, 0.3346, 0.056], ["N", 0.0, 0.5, 0.0708], ["N", 0.1667, 0.8333, 0.0708], ["N", 0.0, 0.0, 0.0708], ["N", 0.1667, 0.3333, 0.0708], ["N", 0.3333, 0.6667, 0.0708], ["N", 0.3333, 0.1667, 0.0708], ["N", 0.5, 0.5, 0.0708], ["N", 0.6667, 0.8333, 0.0708], ["N", 0.5, 0.0, 0.0708], ["N", 0.6667, 0.3333, 0.0708], ["N", 0.8333, 0.6667, 0.0708], ["N", 0.8333, 0.1667, 0.0708], ["Ga", 0.0, 0.5, 0.1136], ["Ga", 0.1667, 0.8333, 0.1136], ["Ga", 0.0, 0.0, 0.1136], ["Ga", 0.1667, 0.3333, 0.1136], ["Ga", 0.3333, 0.6667, 0.1136], ["Ga", 0.3333, 0.1667, 0.1136], ["Ga", 0.5, 0.5, 0.1136], ["Ga", 0.6667, 0.8333, 0.1136], ["Ga", 0.5, 0.0, 0.1136], ["Ga", 0.6667, 0.3333, 0.1136], ["Ga", 0.8333, 0.6667, 0.1136], ["Ga", 0.8333, 0.1667, 0.1136], ["N", 0.1667, 0.6667, 0.1276], ["N", 0.3333, 1.0, 0.1276], ["N", 0.1667, 0.1667, 0.1276], ["N", 0.3333, 0.5, 0.1276], ["N", 0.5, 0.8333, 0.1276], ["N", 0.5, 0.3333, 0.1276], ["N", 0.6667, 0.6667, 0.1276], ["N", 0.8333, 1.0, 0.1276], ["N", 0.6667, 0.1667, 0.1276], ["N", 0.8333, 0.5, 0.1276], ["N", 0.0, 0.8333, 0.1276], ["N", 1.0, 0.3333, 0.1276], ["Ga", 0.1667, 0.6667, 0.1704], ["Ga", 0.3333, 1.0, 0.1704], ["Ga", 0.1667, 0.1667, 0.1704], ["Ga", 0.3333, 0.5, 0.1704], ["Ga", 0.5, 0.8333, 0.1704], ["Ga", 0.5, 0.3333, 0.1704], ["Ga", 0.6667, 0.6667, 0.1704], ["Ga", 0.8333, 1.0, 0.1704], ["Ga", 0.6667, 0.1667, 0.1704], ["Ga", 0.8333, 0.5, 0.1704], ["Ga", 0.0, 0.8333, 0.1704], ["Ga", 1.0, 0.3333, 0.1704], ["N", 0.0, 0.5, 0.1843], ["N", 0.1667, 0.8333, 0.1843], ["N", 0.0, 0.0, 0.1843], ["N", 0.1667, 0.3333, 0.1843], ["N", 0.3333, 0.6667, 0.1843], ["N", 0.3333, 0.1667, 0.1843], ["N", 0.5, 0.5, 0.1843], ["N", 0.6667, 0.8333, 0.1843], ["N", 0.5, 0.0, 0.1843], ["N", 0.6667, 0.3333, 0.1843], ["N", 0.8333, 0.6667, 0.1843], ["N", 0.8333, 0.1667, 0.1843], ["Ga", 0.0, 0.5, 0.2271], ["Ga", 0.1667, 0.8333, 0.2271], ["Ga", 0.0, 0.0, 0.2271], ["Ga", 0.1667, 0.3333, 0.2271], ["Ga", 0.3333, 0.6667, 0.2271], ["Ga", 0.3333, 0.1667, 0.2271], ["Ga", 0.5, 0.5, 0.2271], ["Ga", 0.6667, 0.8333, 0.2271], ["Ga", 0.5, 0.0, 0.2271], ["Ga", 0.6667, 0.3333, 0.2271], ["Ga", 0.8333, 0.6667, 0.2271], ["Ga", 0.8333, 0.1667, 0.2271], ["N", 0.1667, 0.6667, 0.2411], ["N", 0.3333, 1.0, 0.2411], ["N", 0.1667, 0.1667, 0.2411], ["N", 0.3333, 0.5, 0.2411], ["N", 0.5, 0.8333, 0.2411], ["N", 0.5, 0.3333, 0.2411], ["N", 0.6667, 0.6667, 0.2411], ["N", 0.8333, 1.0, 0.2411], ["N", 0.6667, 0.1667, 0.2411], ["N", 0.8333, 0.5, 0.2411], ["N", 0.0, 0.8333, 0.2411], ["N", 1.0, 0.3333, 0.2411], ["H", 0.3333, 1.0, 0.2634], ["H", 0.1667, 0.1667, 0.2634], ["H", 0.3333, 0.5, 0.2634], ["H", 0.5, 0.8333, 0.2634], ["H", 0.6667, 0.6667, 0.2634], ["H", 0.6667, 0.1667, 0.2634], ["H", 0.8333, 0.5, 0.2634], ["H", 0.0, 0.8333, 0.2634], ["H", 1.0, 0.3333, 0.2634], ["O", 0.6185, 0.7122, 0.7274], ["O", 0.0008, 0.8364, 0.8959], ["Y", 0.4854, 0.6869, 0.6878], ["O", 0.5029, 0.7549, 0.8462], ["Y", 0.1989, 0.9402, 0.923], ["O", 0.1228, 0.1554, 0.8412], ["O", 0.1607, 0.567, 0.845], ["Ge", 0.9758, 0.4592, 0.7977], ["O", 0.8293, 0.6687, 0.6537], ["O", 0.3385, 0.4452, 0.8299], ["Y", 0.5546, 0.6759, 0.9383], ["O", 0.8936, 0.9475, 0.7994], ["O", 0.0373, 0.347, 0.8088], ["O", 0.2219, 0.9965, 0.7014], ["Y", 0.89, 0.5543, 0.7386], ["O", 0.0859, 0.2663, 0.7433], ["O", 0.5042, 0.0936, 0.7657], ["O", 0.4252, 0.8187, 0.7118], ["O", 0.7896, 0.8094, 0.855], ["Ge", 0.5468, 0.3453, 0.7242], ["Ge", 0.0616, 0.0206, 0.815], ["O", 0.1445, 0.4517, 0.9081], ["O", 0.9139, 0.5486, 0.8198], ["O", 0.3778, 0.6727, 0.963], ["Y", 0.8184, 0.863, 0.7456], ["O", 0.6326, 0.7211, 0.7993], ["Ge", 0.8368, 0.8136, 0.8916], ["O", 0.9984, 0.9902, 0.9602], ["O", 0.8335, 0.3515, 0.7731], ["Y", 0.1338, 0.5563, 0.6751], ["O", 0.9554, 0.794, 0.7253], ["Y", 0.5489, 0.5717, 0.7638], ["O", 0.7191, 0.9962, 0.7564], ["O", 0.4242, 0.8221, 0.78], ["Y", 0.339, 0.6539, 0.8151], ["O", 0.9849, 0.4989, 0.9549], ["Y", 0.702, 0.9161, 0.8273], ["O", 0.7325, 0.2932, 0.8479], ["O", 0.1626, 0.3647, 0.6578], ["Y", 0.1407, 0.379, 0.8614], ["O", 0.5267, 0.534, 0.657], ["O", 0.4392, 0.6964, 0.9033], ["O", 0.3328, 0.5352, 0.7723], ["Y", 0.5196, 0.1993, 0.9245], ["O", 0.2991, 0.1481, 0.901], ["Ge", 0.573, 0.9845, 0.7731], ["O", 0.4043, 0.3692, 0.7218], ["O", 0.2687, 0.5273, 0.7075], ["Y", 0.821, 0.6982, 0.8125], ["O", 0.0654, 0.8648, 0.8233], ["Y", 0.2241, 0.6482, 0.9313], ["Y", 0.1959, 0.3172, 0.7861], ["Ge", 0.8436, 0.979, 0.9489], ["O", 0.6554, 0.0186, 0.8672], ["O", 0.678, 0.8589, 0.659], ["O", 0.9448, 0.4581, 0.6501], ["Y", 0.452, 0.0045, 0.6931], ["O", 0.4676, 0.4677, 0.9577], ["O", 0.1804, 0.8484, 0.6526], ["Ge", 0.789, 0.0168, 0.6784], ["O", 0.1735, 0.8018, 0.9589], ["O", 0.1312, 0.3113, 0.959], ["Y", 0.7606, 0.2803, 0.6738], ["O", 0.31, 0.155, 0.6544], ["O", 0.8372, 0.1302, 0.9596], ["O", 0.6475, 0.0643, 0.8072], ["O", 0.5921, 0.3844, 0.7612], ["O", 0.303, 0.8415, 0.8351], ["Y", 0.6247, 0.261, 0.7998], ["Y", 0.4298, 0.8647, 0.8779], ["O", 0.205, 0.769, 0.8959], ["Y", 0.2759, 0.6748, 0.744], ["O", 0.9012, 0.3865, 0.7109], ["O", 0.7412, 0.2564, 0.9093], ["O", 0.1862, 0.102, 0.7871], ["O", 0.4284, 0.1644, 0.8231], ["O", 0.0799, 0.5843, 0.7714], ["Ge", 0.7206, 0.4355, 0.8641], ["O", 0.6513, 0.501, 0.8376], ["Ge", 0.7617, 0.1919, 0.8754], ["O", 0.3367, 0.684, 0.6538], ["Ge", 0.1283, 0.8442, 0.7234], ["O", 0.8744, 0.5464, 0.8828], ["O", 0.8117, 0.9394, 0.9117], ["Y", 0.301, 0.9678, 0.7978], ["O", 0.5743, 0.3581, 0.8879], ["Y", 0.9578, 0.3129, 0.9295], ["O", 0.3329, 0.1542, 0.9574], ["O", 0.6983, 0.0826, 0.7], ["Ge", 0.1661, 0.9927, 0.664], ["Y", 0.2899, 0.3129, 0.9311], ["O", 0.7988, 0.671, 0.9601], ["O", 0.6682, 0.3437, 0.9583], ["Y", 0.3508, 0.2424, 0.8578], ["Y", 0.0851, 0.7075, 0.8558], ["O", 0.3403, 0.4025, 0.8862], ["O", 0.795, 0.6548, 0.7673], ["O", 0.6832, 0.8587, 0.9649], ["O", 0.9332, 0.2317, 0.8801], ["Y", 0.5167, 0.5854, 0.8658], ["O", 0.2283, 0.869, 0.7538], ["O", 0.1062, 0.6787, 0.712], ["O", 0.6921, 0.6502, 0.9034], ["O", 0.6496, 0.3709, 0.6505], ["Y", 0.8059, 0.5298, 0.9316], ["Y", 0.8696, 0.2096, 0.7379], ["O", 0.0155, 0.9948, 0.6542], ["O", 0.567, 0.2208, 0.7069], ["O", 0.8557, 0.1569, 0.6528], ["O", 0.6943, 0.4988, 0.7051], ["Y", 0.2034, 0.3071, 0.7014], ["Ge", 0.6794, 0.528, 0.6669], ["O", 0.4295, 0.9871, 0.9168], ["O", 0.5447, 0.0606, 0.6521], ["O", 0.9023, 0.034, 0.7073]]}, "structure_after_r2scan": {"lattice_angstrom": [[9.567, 5.524, 0.0], [-9.567, 5.524, 0.0], [0.0, 0.0, 45.738]], "sites_fractional": [["Ga", 0.9899, 0.4951, 0.6115], ["Ga", 0.1703, 0.8339, 0.6117], ["Ga", 0.0035, 0.0037, 0.6134], ["Ga", 0.1656, 0.339, 0.618], ["Ga", 0.3367, 0.6729, 0.614], ["Ga", 0.3334, 0.1706, 0.6134], ["Ga", 0.4997, 0.5066, 0.6144], ["Ga", 0.6692, 0.8402, 0.616], ["Ga", 0.5061, 0.011, 0.6145], ["Ga", 0.6653, 0.3421, 0.6104], ["Ga", 0.8375, 0.6738, 0.6131], ["Ga", 0.8392, 0.1689, 0.6121], ["N", 0.1646, 0.6643, 0.5997], ["N", 0.337, 0.0048, 0.5991], ["N", 0.1671, 0.1739, 0.6004], ["N", 0.3336, 0.5031, 0.6008], ["N", 0.5048, 0.8414, 0.6006], ["N", 0.4958, 0.3385, 0.5993], ["N", 0.6672, 0.6734, 0.6006], ["N", 0.8349, 0.9994, 0.5999], ["N", 0.6745, 0.1772, 0.5992], ["N", 0.8314, 0.5071, 0.5975], ["N", 0.0034, 0.8372, 0.599], ["N", 0.0032, 0.3346, 0.5989], ["Ga", 0.1667, 0.6662, 0.5568], ["Ga", 0.3344, 0.0011, 0.5567], ["Ga", 0.1667, 0.1687, 0.5576], ["Ga", 0.3326, 0.4994, 0.5577], ["Ga", 0.5011, 0.8346, 0.5575], ["Ga", 0.4985, 0.334, 0.5565], ["Ga", 0.6665, 0.6678, 0.5574], ["Ga", 0.8332, 0.999, 0.5569], ["Ga", 0.6678, 0.1677, 0.5566], ["Ga", 0.8335, 0.5013, 0.5557], ["Ga", 0.0002, 0.8337, 0.5566], ["Ga", 0.0015, 0.3332, 0.5568], ["N", 0.0, 0.5, 0.5427], ["N", 0.1667, 0.8333, 0.5427], ["N", 0.0, 0.0, 0.5427], ["N", 0.1667, 0.3333, 0.5427], ["N", 0.3333, 0.6667, 0.5427], ["N", 0.3333, 0.1667, 0.5427], ["N", 0.5, 0.5, 0.5427], ["N", 0.6667, 0.8333, 0.5427], ["N", 0.5, 0.0, 0.5427], ["N", 0.6667, 0.3333, 0.5427], ["N", 0.8333, 0.6667, 0.5427], ["N", 0.8333, 0.1667, 0.5427], ["Ga", 0.0, 0.5, 0.4999], ["Ga", 0.1667, 0.8333, 0.4999], ["Ga", 0.0, 0.0, 0.4999], ["Ga", 0.1667, 0.3333, 0.4999], ["Ga", 0.3333, 0.6667, 0.4999], ["Ga", 0.3333, 0.1667, 0.4999], ["Ga", 0.5, 0.5, 0.4999], ["Ga", 0.6667, 0.8333, 0.4999], ["Ga", 0.5, 0.0, 0.4999], ["Ga", 0.6667, 0.3333, 0.4999], ["Ga", 0.8333, 0.6667, 0.4999], ["Ga", 0.8333, 0.1667, 0.4999], ["N", 0.1667, 0.6667, 0.4859], ["N", 0.3333, 1.0, 0.4859], ["N", 0.1667, 0.1667, 0.4859], ["N", 0.3333, 0.5, 0.4859], ["N", 0.5, 0.8333, 0.4859], ["N", 0.5, 0.3333, 0.4859], ["N", 0.6667, 0.6667, 0.4859], ["N", 0.8333, 1.0, 0.4859], ["N", 0.6667, 0.1667, 0.4859], ["N", 0.8333, 0.5, 0.4859], ["N", 0.0, 0.8333, 0.4859], ["N", 1.0, 0.3333, 0.4859], ["Ga", 0.1667, 0.6667, 0.4431], ["Ga", 0.3333, 1.0, 0.4431], ["Ga", 0.1667, 0.1667, 0.4431], ["Ga", 0.3333, 0.5, 0.4431], ["Ga", 0.5, 0.8333, 0.4431], ["Ga", 0.5, 0.3333, 0.4431], ["Ga", 0.6667, 0.6667, 0.4431], ["Ga", 0.8333, 1.0, 0.4431], ["Ga", 0.6667, 0.1667, 0.4431], ["Ga", 0.8333, 0.5, 0.4431], ["Ga", 0.0, 0.8333, 0.4431], ["Ga", 1.0, 0.3333, 0.4431], ["N", 0.0, 0.5, 0.4291], ["N", 0.1667, 0.8333, 0.4291], ["N", 0.0, 0.0, 0.4291], ["N", 0.1667, 0.3333, 0.4291], ["N", 0.3333, 0.6667, 0.4291], ["N", 0.3333, 0.1667, 0.4291], ["N", 0.5, 0.5, 0.4291], ["N", 0.6667, 0.8333, 0.4291], ["N", 0.5, 0.0, 0.4291], ["N", 0.6667, 0.3333, 0.4291], ["N", 0.8333, 0.6667, 0.4291], ["N", 0.8333, 0.1667, 0.4291], ["Ga", 0.0, 0.5, 0.3863], ["Ga", 0.1667, 0.8333, 0.3863], ["Ga", 0.0, 0.0, 0.3863], ["Ga", 0.1667, 0.3333, 0.3863], ["Ga", 0.3333, 0.6667, 0.3863], ["Ga", 0.3333, 0.1667, 0.3863], ["Ga", 0.5, 0.5, 0.3863], ["Ga", 0.6667, 0.8333, 0.3863], ["Ga", 0.5, 0.0, 0.3863], ["Ga", 0.6667, 0.3333, 0.3863], ["Ga", 0.8333, 0.6667, 0.3863], ["Ga", 0.8333, 0.1667, 0.3863], ["N", 0.1667, 0.6667, 0.3723], ["N", 0.3333, 1.0, 0.3723], ["N", 0.1667, 0.1667, 0.3723], ["N", 0.3333, 0.5, 0.3723], ["N", 0.5, 0.8333, 0.3723], ["N", 0.5, 0.3333, 0.3723], ["N", 0.6667, 0.6667, 0.3723], ["N", 0.8333, 1.0, 0.3723], ["N", 0.6667, 0.1667, 0.3723], ["N", 0.8333, 0.5, 0.3723], ["N", 0.0, 0.8333, 0.3723], ["N", 1.0, 0.3333, 0.3723], ["H", 0.3333, 1.0, 0.35], ["H", 0.1667, 0.1667, 0.35], ["H", 0.3333, 0.5, 0.35], ["H", 0.5, 0.8333, 0.35], ["H", 0.6667, 0.6667, 0.35], ["H", 0.6667, 0.1667, 0.35], ["H", 0.8333, 0.5, 0.35], ["H", 0.0, 0.8333, 0.35], ["H", 1.0, 0.3333, 0.35], ["Ga", 0.9968, 0.4985, 0.9971], ["Ga", 0.1659, 0.8237, 0.9978], ["Ga", 0.0063, 0.9963, 0.001], ["Ga", 0.1601, 0.326, 0.9992], ["Ga", 0.334, 0.6596, 0.0013], ["Ga", 0.3337, 0.1637, 0.9972], ["Ga", 0.4919, 0.4893, 0.9978], ["Ga", 0.6665, 0.8294, 0.0044], ["Ga", 0.4977, 0.996, 0.007], ["Ga", 0.6668, 0.3362, 0.9982], ["Ga", 0.8303, 0.667, 0.9991], ["Ga", 0.8333, 0.1586, 0.0004], ["N", 0.165, 0.6587, 0.0135], ["N", 0.3302, 0.9955, 0.0134], ["N", 0.1693, 0.1639, 0.0138], ["N", 0.3287, 0.4901, 0.0143], ["N", 0.4996, 0.8312, 0.0158], ["N", 0.4987, 0.3282, 0.0133], ["N", 0.6587, 0.6577, 0.0142], ["N", 0.8374, 0.9969, 0.0153], ["N", 0.6674, 0.1653, 0.0126], ["N", 0.8337, 0.4999, 0.0132], ["N", 0.0024, 0.8286, 0.0138], ["N", 0.994, 0.3307, 0.0131], ["Ga", 0.1655, 0.6652, 0.0561], ["Ga", 0.3304, 0.9997, 0.0568], ["Ga", 0.1676, 0.167, 0.0563], ["Ga", 0.3331, 0.4978, 0.0564], ["Ga", 0.4994, 0.8317, 0.0583], ["Ga", 0.4995, 0.333, 0.0558], ["Ga", 0.6653, 0.6634, 0.0567], ["Ga", 0.8351, 0.0005, 0.0575], ["Ga", 0.6686, 0.1689, 0.0569], ["Ga", 0.8342, 0.5005, 0.0558], ["Ga", 0.0002, 0.8323, 0.0563], ["Ga", 0.0002, 0.3346, 0.056], ["N", 0.0, 0.5, 0.0708], ["N", 0.1667, 0.8333, 0.0708], ["N", 0.0, 0.0, 0.0708], ["N", 0.1667, 0.3333, 0.0708], ["N", 0.3333, 0.6667, 0.0708], ["N", 0.3333, 0.1667, 0.0708], ["N", 0.5, 0.5, 0.0708], ["N", 0.6667, 0.8333, 0.0708], ["N", 0.5, 0.0, 0.0708], ["N", 0.6667, 0.3333, 0.0708], ["N", 0.8333, 0.6667, 0.0708], ["N", 0.8333, 0.1667, 0.0708], ["Ga", 0.0, 0.5, 0.1136], ["Ga", 0.1667, 0.8333, 0.1136], ["Ga", 0.0, 0.0, 0.1136], ["Ga", 0.1667, 0.3333, 0.1136], ["Ga", 0.3333, 0.6667, 0.1136], ["Ga", 0.3333, 0.1667, 0.1136], ["Ga", 0.5, 0.5, 0.1136], ["Ga", 0.6667, 0.8333, 0.1136], ["Ga", 0.5, 0.0, 0.1136], ["Ga", 0.6667, 0.3333, 0.1136], ["Ga", 0.8333, 0.6667, 0.1136], ["Ga", 0.8333, 0.1667, 0.1136], ["N", 0.1667, 0.6667, 0.1276], ["N", 0.3333, 1.0, 0.1276], ["N", 0.1667, 0.1667, 0.1276], ["N", 0.3333, 0.5, 0.1276], ["N", 0.5, 0.8333, 0.1276], ["N", 0.5, 0.3333, 0.1276], ["N", 0.6667, 0.6667, 0.1276], ["N", 0.8333, 1.0, 0.1276], ["N", 0.6667, 0.1667, 0.1276], ["N", 0.8333, 0.5, 0.1276], ["N", 0.0, 0.8333, 0.1276], ["N", 1.0, 0.3333, 0.1276], ["Ga", 0.1667, 0.6667, 0.1704], ["Ga", 0.3333, 1.0, 0.1704], ["Ga", 0.1667, 0.1667, 0.1704], ["Ga", 0.3333, 0.5, 0.1704], ["Ga", 0.5, 0.8333, 0.1704], ["Ga", 0.5, 0.3333, 0.1704], ["Ga", 0.6667, 0.6667, 0.1704], ["Ga", 0.8333, 1.0, 0.1704], ["Ga", 0.6667, 0.1667, 0.1704], ["Ga", 0.8333, 0.5, 0.1704], ["Ga", 0.0, 0.8333, 0.1704], ["Ga", 1.0, 0.3333, 0.1704], ["N", 0.0, 0.5, 0.1843], ["N", 0.1667, 0.8333, 0.1843], ["N", 0.0, 0.0, 0.1843], ["N", 0.1667, 0.3333, 0.1843], ["N", 0.3333, 0.6667, 0.1843], ["N", 0.3333, 0.1667, 0.1843], ["N", 0.5, 0.5, 0.1843], ["N", 0.6667, 0.8333, 0.1843], ["N", 0.5, 0.0, 0.1843], ["N", 0.6667, 0.3333, 0.1843], ["N", 0.8333, 0.6667, 0.1843], ["N", 0.8333, 0.1667, 0.1843], ["Ga", 0.0, 0.5, 0.2271], ["Ga", 0.1667, 0.8333, 0.2271], ["Ga", 0.0, 0.0, 0.2271], ["Ga", 0.1667, 0.3333, 0.2271], ["Ga", 0.3333, 0.6667, 0.2271], ["Ga", 0.3333, 0.1667, 0.2271], ["Ga", 0.5, 0.5, 0.2271], ["Ga", 0.6667, 0.8333, 0.2271], ["Ga", 0.5, 0.0, 0.2271], ["Ga", 0.6667, 0.3333, 0.2271], ["Ga", 0.8333, 0.6667, 0.2271], ["Ga", 0.8333, 0.1667, 0.2271], ["N", 0.1667, 0.6667, 0.2411], ["N", 0.3333, 1.0, 0.2411], ["N", 0.1667, 0.1667, 0.2411], ["N", 0.3333, 0.5, 0.2411], ["N", 0.5, 0.8333, 0.2411], ["N", 0.5, 0.3333, 0.2411], ["N", 0.6667, 0.6667, 0.2411], ["N", 0.8333, 1.0, 0.2411], ["N", 0.6667, 0.1667, 0.2411], ["N", 0.8333, 0.5, 0.2411], ["N", 0.0, 0.8333, 0.2411], ["N", 1.0, 0.3333, 0.2411], ["H", 0.3333, 1.0, 0.2634], ["H", 0.1667, 0.1667, 0.2634], ["H", 0.3333, 0.5, 0.2634], ["H", 0.5, 0.8333, 0.2634], ["H", 0.6667, 0.6667, 0.2634], ["H", 0.6667, 0.1667, 0.2634], ["H", 0.8333, 0.5, 0.2634], ["H", 0.0, 0.8333, 0.2634], ["H", 1.0, 0.3333, 0.2634], ["O", 0.6167, 0.7131, 0.7287], ["O", 0.9984, 0.8336, 0.8962], ["Y", 0.4857, 0.6857, 0.6882], ["O", 0.498, 0.7568, 0.8467], ["Y", 0.1984, 0.9473, 0.9233], ["O", 0.1239, 0.1614, 0.8398], ["O", 0.1705, 0.5744, 0.8498], ["Ge", 0.9768, 0.4629, 0.7971], ["O", 0.8287, 0.6687, 0.6536], ["O", 0.3416, 0.4429, 0.8292], ["Y", 0.5458, 0.6742, 0.9357], ["O", 0.8883, 0.9445, 0.8], ["O", 0.0518, 0.3658, 0.8096], ["O", 0.2246, 0.9956, 0.7011], ["Y", 0.8922, 0.558, 0.7384], ["O", 0.0831, 0.2668, 0.7442], ["O", 0.5053, 0.0943, 0.766], ["O", 0.4242, 0.8181, 0.7114], ["O", 0.7839, 0.8012, 0.8554], ["Ge", 0.5475, 0.3479, 0.7244], ["Ge", 0.0587, 0.0214, 0.8148], ["O", 0.1595, 0.4406, 0.9112], ["O", 0.926, 0.5577, 0.8199], ["O", 0.374, 0.6684, 0.9632], ["Y", 0.8213, 0.8653, 0.7441], ["O", 0.6238, 0.6992, 0.8053], ["Ge", 0.8336, 0.8079, 0.892], ["O", 0.9969, 0.9879, 0.96], ["O", 0.8327, 0.3511, 0.7737], ["Y", 0.1358, 0.5577, 0.6754], ["O", 0.959, 0.7952, 0.7251], ["Y", 0.5507, 0.5736, 0.7657], ["O", 0.7203, 0.9963, 0.7571], ["O", 0.4291, 0.8194, 0.78], ["Y", 0.3323, 0.654, 0.8158], ["O", 0.9882, 0.4987, 0.955], ["Y", 0.6986, 0.9143, 0.8281], ["O", 0.744, 0.2923, 0.8473], ["O", 0.1628, 0.3628, 0.658], ["Y", 0.1517, 0.3848, 0.863], ["O", 0.5271, 0.5343, 0.6567], ["O", 0.4283, 0.7136, 0.9053], ["O", 0.3327, 0.5354, 0.7726], ["Y", 0.5195, 0.2091, 0.9246], ["O", 0.2871, 0.1556, 0.901], ["Ge", 0.5735, 0.9848, 0.7737], ["O", 0.4019, 0.3654, 0.7213], ["O", 0.2702, 0.528, 0.7078], ["Y", 0.8269, 0.6994, 0.8124], ["O", 0.065, 0.8683, 0.8239], ["Y", 0.2269, 0.6521, 0.9306], ["Y", 0.1975, 0.318, 0.787], ["Ge", 0.8405, 0.9737, 0.9488], ["O", 0.6604, 0.019, 0.8678], ["O", 0.6779, 0.8592, 0.6591], ["O", 0.9471, 0.4587, 0.6502], ["Y", 0.4561, 0.008, 0.6939], ["O", 0.4678, 0.4698, 0.9572], ["O", 0.1781, 0.8449, 0.6523], ["Ge", 0.789, 0.0175, 0.6784], ["O", 0.1816, 0.808, 0.9588], ["O", 0.1259, 0.3021, 0.9602], ["Y", 0.7633, 0.2831, 0.6743], ["O", 0.3123, 0.1522, 0.6539], ["O", 0.8316, 0.1242, 0.9594], ["O", 0.6459, 0.0637, 0.808], ["O", 0.5913, 0.3865, 0.7615], ["O", 0.2978, 0.84, 0.8338], ["Y", 0.6243, 0.2613, 0.8003], ["Y", 0.4266, 0.8708, 0.8774], ["O", 0.2041, 0.7761, 0.8964], ["Y", 0.2787, 0.6743, 0.7441], ["O", 0.9029, 0.3884, 0.7113], ["O", 0.7442, 0.2594, 0.9094], ["O", 0.1805, 0.098, 0.7862], ["O", 0.4264, 0.1655, 0.8229], ["O", 0.0781, 0.5861, 0.7702], ["Ge", 0.7243, 0.4292, 0.8635], ["O", 0.6593, 0.4918, 0.8353], ["Ge", 0.7676, 0.192, 0.8762], ["O", 0.3378, 0.6799, 0.6537], ["Ge", 0.1318, 0.8442, 0.7234], ["O", 0.8734, 0.5465, 0.8825], ["O", 0.8092, 0.9357, 0.9115], ["Y", 0.2988, 0.9711, 0.7975], ["O", 0.5717, 0.3461, 0.8849], ["Y", 0.961, 0.3109, 0.9308], ["O", 0.3341, 0.1568, 0.9572], ["O", 0.6997, 0.0837, 0.7002], ["Ge", 0.1682, 0.9912, 0.6639], ["Y", 0.2864, 0.3233, 0.9298], ["O", 0.8146, 0.6752, 0.9601], ["O", 0.6731, 0.3476, 0.9584], ["Y", 0.3539, 0.2468, 0.8581], ["Y", 0.0855, 0.7111, 0.8565], ["O", 0.3639, 0.4221, 0.8854], ["O", 0.795, 0.6605, 0.7671], ["O", 0.6814, 0.8482, 0.9642], ["O", 0.9409, 0.2371, 0.8813], ["Y", 0.5338, 0.5885, 0.8589], ["O", 0.2331, 0.8712, 0.7536], ["O", 0.1072, 0.6786, 0.712], ["O", 0.6887, 0.6449, 0.9032], ["O", 0.6512, 0.3708, 0.6506], ["Y", 0.8136, 0.5324, 0.9317], ["Y", 0.8685, 0.2107, 0.7385], ["O", 0.0175, 0.9939, 0.6541], ["O", 0.5722, 0.2249, 0.7076], ["O", 0.8544, 0.1573, 0.6528], ["O", 0.6938, 0.5014, 0.7051], ["Y", 0.2011, 0.3077, 0.7022], ["Ge", 0.679, 0.5276, 0.6668], ["O", 0.4275, 0.0017, 0.9145], ["O", 0.5433, 0.0591, 0.6524], ["O", 0.9023, 0.0333, 0.707]]}, "definitions": "The barrier for holes is the channel's valence edge less the insulator's, and that for electrons is the insulator's conduction edge less the channel's. By our own rule, the glass's valence edge passes over one filled level for every 20 anions, which in oxides usually puts it 0.2 to 0.7 eV under the highest, and with nitrogen can put it further. Its conduction edge passes over up to as many empty levels that are spread over fewer than ten atoms.", "run_times": ["r²SCAN and HSE06 on the channel's crystal (4 atoms): 11 s on 16 vCPUs (Intel Xeon).", "melt, quench and vibrations of the glass with PET-MAD, 6 runs (106 atoms): 1,936 to 2,156 s each on 4 vCPUs (AMD EPYC).", "r²SCAN relaxation of the glass in the DFT code, 6 runs (106 atoms): 194 to 884 s each on 16 vCPUs (Intel Xeon).", "levels of the glass in the DFT code, once with HSE06 and twice with dielectric-dependent PBE0, 6 runs (106 atoms): 244 to 779 s each on 16 vCPUs (AMD EPYC, Intel Xeon).", "melt and quench of the insulator on the channel with PET-MAD, 10 runs (283 atoms): 677 to 1,886 s each on 16 vCPUs (AMD EPYC, Intel Xeon).", "r²SCAN relaxation of the stack in the DFT code, 10 runs (373 atoms): 319 to 857 s each on 16 vCPUs (AMD EPYC, Intel Xeon)."]}